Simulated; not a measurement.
{"series": "Selective deposition: MoO₂Cl₂ [dichlorodioxomolybdenum], after BuSH [butanethiol], on two surfaces. The first is bare Mo(110), and the second is each member in turn", "what_changes": "the second surface", "about": "These values are gathered from the members' own records, and the series may have further members that aren't given here. A pair of members is compared in the methods that have both. The methods disagree on it if two put it in opposite orders, each by more than any stated margin, and it's otherwise too close to tell if one is within that margin. Signs are counted likewise. A percentage is null where the mean size is within the margin. Agreement between methods doesn't show that they're right.", "quantities": [{"quantity": "the inhibitor's binding energy on the first clean surface less that on the second, in eV, which is negative where the first binds it more strongly", "methods_and_checks": ["Plane-wave PAW DFT, on periodic slabs. Learned potentials quenched any glass and proposed the poses and paths, and r²SCAN+rVV10 refined the lowest, so it gives the structures, bond lengths and charges. The other functionals' energies are single points on those structures, with hybrids only where the slab has a gap. A lower pose or path may exist, and only a few sorts of first reaction were searched. This method's transition states missed our check against measurements: r²SCAN+rVV10 put 18 of 19, mostly of small molecules on silicon and metals, lower against the gas than experiments do, and was off by 0.38 eV on average (76% of their mean size, or 3.7 decades in a rate at 250 °C), and rev-vdW-DF2 by 0.30 eV (59%). A second check judged r²SCAN+rVV10's mean errors by pass marks that we fixed beforehand. Its measurements are mostly of small molecules, and its desorptions mostly of weakly bound ones, near 200 K. The 55 free-energy barriers to desorption from metals were 22% off, mostly too high, which passes, but is no better than guessing one value for all (rev-vdW-DF2 was 30% off, mostly too low, and misses). Without Au and Ag r²SCAN+rVV10's error is 32%, which would miss. The 31 on bare oxides and graphite were 18% off, which passes (rev-vdW-DF2 was 29% off, and misses). The 20 prefactors of desorption were 1.5 decades off, mostly too high, which only just passes, but is no better than guessing one value for all. The 16 free-energy barriers to a first reaction on metals were 26% off, mostly too low, which misses (rev-vdW-DF2 was 26% off, mostly too low, and misses). The 14 free-energy barriers to a layer's decomposition on metals were 51% off, mostly too high, which misses, and is no better than guessing one value for all (rev-vdW-DF2 was 50% off, and misses). The worst was four times too high, in a perfect layer that left its fragments no free site, and 3 more layers gave no value. The 10 chances that a precursor reacts at a collision were 4.2 decades off, too high in 8, which misses, and is no better than guessing one value for all (rev-vdW-DF2 was 4.0 decades off, too high in 8, and misses). About half of those references are our estimates from the dose that saturates a face, whereas the calculation is for its best site. The 12 chances that H₂ or CH₄ reacts at a collision with a metal were 1.6 decades off, too high in 12, which passes (rev-vdW-DF2 was 1.0 decades off, too high in 10, and passes). The 43 full layers' densities were 27% off, which misses. On metals the outcome was right for 42 of 43 molecules that react on heating, and 18 of 27 that leave whole, which misses. Another 5 of its slowest cases hadn't ended. No rate was checked for a precursor of Mo, Ru or Hf, on a native oxide, or for any precursor on a layer. These are calculated steps on ideal slabs, and no forecast of whether or where a film grows, even where the methods agree. A rule that we built on such steps called 22 of 50 published cases of selective deposition rightly (44%), where always saying “no selectivity” gets 25."], "members": [{"member": "4H-SiC(0001), with one H on each top Si atom", "r²SCAN+rVV10": -1.69, "rev-vdW-DF2": -1.48, "optB88-vdW": -1.33}, {"member": "4H-SiC(0001), with one OH on each top Si atom", "r²SCAN+rVV10": -1.52, "rev-vdW-DF2": -1.4, "optB88-vdW": -1.21}, {"member": "AlN(0001), with NH₂ on three in four of the top Al atoms and NH₃ on the rest", "r²SCAN+rVV10": -1.51, "rev-vdW-DF2": -1.37, "optB88-vdW": -1.19}, {"member": "GaN(0001), with OH on three in four of the top Ga atoms and H₂O on the rest", "r²SCAN+rVV10": -1.4, "rev-vdW-DF2": -1.27, "optB88-vdW": -1.09}, {"member": "aminated monoclinic HfO₂(001), with 3.8 bridging NH₂ and 3.8 bridging OH per nm²", "r²SCAN+rVV10": -1.2, "rev-vdW-DF2": -1.16, "optB88-vdW": -0.97}, {"member": "amorphous HfO₂ with 6.7 F per nm²", "note": "Its binding on fluorinated HfO₂ has these doubts. The face has rearranged under the bound molecule, in that 1 of its Hf–F bonds parted. The binding includes that, and no barrier to it was searched for.", "r²SCAN+rVV10": -0.65, "rev-vdW-DF2": -0.67, "optB88-vdW": -0.45}, {"member": "amorphous HfO₂ with 6.7 OH per nm²", "r²SCAN+rVV10": -0.95, "rev-vdW-DF2": -0.9, "optB88-vdW": -0.67}, {"member": "amorphous InGaZnO₄ with 6.9 OH per nm²", "r²SCAN+rVV10": -1.05, "rev-vdW-DF2": -1.02, "optB88-vdW": -0.8}, {"member": "amorphous Ta₂O₅ with 4.7 OH per nm²", "r²SCAN+rVV10": -0.8, "rev-vdW-DF2": -0.71, "optB88-vdW": -0.43}, {"member": "amorphous TiO₂ with 4.1 OH per nm²", "r²SCAN+rVV10": -0.94, "rev-vdW-DF2": -0.87, "optB88-vdW": -0.62}, {"member": "bare amorphous HfO₂", "r²SCAN+rVV10": -0.35, "rev-vdW-DF2": -0.38, "optB88-vdW": -0.18}, {"member": "chlorinated monoclinic HfO₂(-111), with 2.3 terminal Cl and 6.9 bridging Cl per nm²", "r²SCAN+rVV10": -1.53, "rev-vdW-DF2": -1.37, "optB88-vdW": -1.2}, {"member": "dried amorphous SiO₂, with strained, exposed Si and 1.4 free OH per nm²", "rev-vdW-DF2": -0.72, "optB88-vdW": -0.49}, {"member": "hydroxylated hexagonal La₂O₃(0001), with 10.0 OH per nm²", "note": "Its binding on La₂O₃ has these doubts. The face has rearranged under the bound molecule, in that 1 of its La–O bonds parted. The binding includes that, and no barrier to it was searched for.", "r²SCAN+rVV10": -1.24, "rev-vdW-DF2": -1.17, "optB88-vdW": -0.99}, {"member": "hydroxylated monoclinic HfO₂(-111), with 2.3 terminal OH and 2.3 bridging OH per nm²", "r²SCAN+rVV10": -0.8, "rev-vdW-DF2": -0.79, "optB88-vdW": -0.59}, {"member": "hydroxylated monoclinic ZrO₂(-111), with 4.5 bridging OH per nm²", "note": "Its binding on ZrO₂ has these doubts. The face has rearranged under the bound molecule, in that 1 of its Zr–O bonds parted. The binding includes that, and no barrier to it was searched for.", "r²SCAN+rVV10": -0.91, "rev-vdW-DF2": -0.84, "optB88-vdW": -0.66}, {"member": "hydroxylated rutile SnO₂(110), with 4.7 terminal OH and 4.7 bridging OH per nm²", "r²SCAN+rVV10": -1.38, "rev-vdW-DF2": -1.25, "optB88-vdW": -1.05}, {"member": "hydroxylated wurtzite ZnO(0001), with 5.6 bridging OH per nm²", "note": "Its binding on ZnO has these doubts. The face has rearranged under the bound molecule, in that 4 of its Zn–O bonds parted. The binding includes that, and no barrier to it was searched for.", "r²SCAN+rVV10": -1.1, "rev-vdW-DF2": -1.21, "optB88-vdW": -0.99}]}]}